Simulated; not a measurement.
{"formula": "NiSe4", "space_group": "P2_1/c", "property": "magnetic ordering temperature, exchange couplings and magnons", "method": {"name": "r²SCAN linear response, with a classical Monte Carlo", "program": "The DFT code and UppASD 6.0.2"}, "notes": ["The spins are turned slightly, with all the electrons free to relax, and the energy is mapped on E = −Σ J e·e over pairs of unit vectors, so a positive J favours parallel spins.", "The Curie–Weiss temperature is much rougher than an ordering temperature, and can have the wrong sign where couplings compete.", "A coupling's neighbours are the number of such pairs that an atom of its first site has, on average.", "The remaining notes are on the crystal's structure and ground state.", "Without a U, r²SCAN+rVV10 can turn an insulating sulfide or selenide with moments into a metal, as r²SCAN did GaV₄S₈ in our tests, though most such metals had no gap in HSE06 either."], "caution": "Some of these results are doubtful; see the notes after them.", "values": {"curie_temperature_K": 123, "mean_field_temperature_K": 178, "curie_weiss_temperature_K": 178, "model_keeps_the_order": true, "magnon_bandwidth_meV": 347, "spin_wave_stiffness_meV_Å2": 668, "exchange_stiffness_pJ_per_m": 1.2, "mean_spins_with_what_they_induce_μB": {"Ni": 0.46}, "chief_couplings": [{"pair": "Ni–Ni", "distance_Å": 4.18, "neighbours": 4, "J_meV": 9.3}, {"pair": "Ni–Ni", "distance_Å": 4.9, "neighbours": 2, "J_meV": 1.0}, {"pair": "Ni–Ni", "distance_Å": 6.78, "neighbours": 2, "J_meV": 1.6}, {"pair": "Ni–Ni", "distance_Å": 8.09, "neighbours": 2, "J_meV": 0.9}, {"pair": "Ni–Ni", "distance_Å": 8.09, "neighbours": 6, "J_meV": 0.3}, {"pair": "Ni–Ni", "distance_Å": 8.36, "neighbours": 2, "J_meV": -1.0}, {"pair": "Ni–Ni", "distance_Å": 8.36, "neighbours": 2, "J_meV": 0.1}]}, "structure": {"cell": {"a": 6.447, "b": 4.896, "c": 6.776, "beta": 92}, "sites": [["Ni", "2a", 0, 0, 0], ["Se", "4e", 0.1866, 0.1835, 0.7246], ["Se", "4e", 0.2805, 0.6867, 0.0348]], "relaxed_in": "r²SCAN+rVV10", "starting_structure": "a calculated one from the Alexandria database"}, "ground_state": {"method": "r²SCAN+rVV10", "program": "dft", "energy_above_hull_meV_per_atom": 77, "magnetic_order": "ferromagnetic"}, "notes_on_the_results": {"notes": ["In this calculation it is a metal.", "All of one atom's couplings add up to: Ni +46.1 meV. The model fades them out between 12 and 24 Å, and each sum is of the faded ones, though the chief couplings are given whole.", "In the model this order is stable against every small turn, so no spiral, canting or other order lies lower.", "Moments this small change their size as they turn, which the model leaves out, so the temperatures may be wrong by a factor of two or more.", "The magnons are from linear spin-wave theory without anisotropy. Their stiffness is the geometric mean of three principal values that run from 360 to 1100 meV Å². The higher magnons would be broadened by the electrons' spin flips. The model holds these small moments at a fixed size, so its magnons may be far off.", "The response is on a k-mesh of 432 points, with a smearing of 0.1 eV.", "A metal's distant couplings converge slowly. In our test on 142 metals of up to 16 atoms, by the force theorem, a k-mesh 1.5 times as fine, with the couplings faded out by 36 Å, changed the mean-field temperature by a median 1%. It changed those stiffnesses and magnon speeds that we would give as values by a median 3%, and one in ten by over 14%, and it reversed the order's stability against small turns in 9 of the metals.", "The remaining notes are on the crystal's structure and ground state.", "DFT often gives a metal weak moments that the real one lacks, so this one's may not be real."]}, "run_times": {"this_property": ["r²SCAN single point (10 atoms, 72 k-points, spin-polarised, light settings): 22 s on 4 vCPUs (Intel Xeon).", "r²SCAN single point with exchange couplings (10 atoms, 432 k-points, spin-polarised): 4.0 min on 16 vCPUs (Intel Xeon).", "UppASD, classical Heisenberg Monte Carlo temperature scan with the model's ground state and spin waves (2 spins and 532 couplings per cell, supercells of some thousands of spins): 4.2 min on 2 vCPUs (Intel Xeon).", "Together these used 75 vCPU-minutes."]}}